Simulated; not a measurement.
{"formula": "CuHAsO4·H2O", "space_group": "P-1", "property": "Bader charges", "method": {"name": "r²SCAN+U+rVV10 (U = 3 eV on Cu), with Bader's analysis of the density", "program": "our DFT code", "known_error": "In our tests on over 100 crystals, our DFT code's and VASP's mean charges of an element differed by 0.01 e in the median, and by about 0.3 e at most, in perchlorates, where our DFT code's match a calculation with all the electrons."}, "notes": ["Sites are numbered by element in the order of the structure's list, and are given only where an element's atoms differ by 0.05 e or more.", "A Bader charge is not an oxidation state: in a salt it's usually smaller, and in an alloy it also counts how the atoms share the space.", "Our own script averages the atoms' charges, and gives any maximum of the density on a bond between two like atoms of a non-metal or metalloid to those atoms.", "The remaining notes are on the crystal's structure and ground state.", "In our tests on ten oxides and oxychlorides of divalent Cu, the gap in r²SCAN with a U missed measured ones by 0.4 eV on average, and was from 1.0 too narrow to 0.4 too wide.", "r²SCAN+U+rVV10 can choose the wrong magnetic order, or give one to a crystal that really has none."], "values": {"mean_charges_e": {"Cu": 1.33, "H": 0.65, "As": 2.84, "O": -1.22}, "charges_of_unlike_sites_e": {"O1": -1.21, "O2": -1.21, "O3": -1.22, "O4": -1.24, "O5": -1.23, "O6": -1.23, "O7": -1.22, "O8": -1.2, "O9": -1.21, "O10": -1.23, "O11": -1.24, "O12": -1.23, "O13": -1.2, "O14": -1.19, "O15": -1.24, "O16": -1.19, "O17": -1.22, "O18": -1.21, "O19": -1.25, "O20": -1.24}, "mean_basin_volumes_Å3": {"Cu": 9.4, "H": 1.6, "As": 7.6, "O": 15.2}}, "structure": {"cell": {"a": 6.419, "b": 8.012, "c": 15.508, "alpha": 86.88, "beta": 83.44, "gamma": 84.47}, "sites": [["Cu", "2i", 0.1123, 0.1451, 0.0482], ["Cu", "2i", 0.1472, 0.0872, 0.4327], ["Cu", "2i", 0.3616, 0.3636, 0.5436], ["Cu", "2i", 0.3881, 0.4079, 0.9385], ["H", "2i", 0.0609, 0.1627, 0.2785], ["H", "2i", 0.0954, 0.9024, 0.1684], ["H", "2i", 0.1124, 0.6303, 0.2413], ["H", "2i", 0.1494, 0.3168, 0.319], ["H", "2i", 0.1554, 0.5036, 0.6857], ["H", "2i", 0.2086, 0.658, 0.8533], ["H", "2i", 0.2753, 1.015, 0.1782], ["H", "2i", 0.3477, 0.9187, 0.7491], ["H", "2i", 0.367, 0.8267, 0.3561], ["H", "2i", 0.3321, 0.6205, 0.6907], ["H", "2i", 0.3919, 0.3808, 0.7738], ["H", "2i", 0.4316, 0.1969, 0.8205], ["As", "2i", 0.0852, 0.5579, 0.1032], ["As", "2i", 0.1413, 0.6377, 0.4109], ["As", "2i", 0.3516, 0.971, 0.6043], ["As", "2i", 0.3945, 0.8542, 0.9064], ["O", "2i", 0.0233, 0.3724, 0.1461], ["O", "2i", 0.0791, 0.3226, 0.5215], ["O", "2i", 0.0993, 0.344, 0.9571], ["O", "2i", 0.0804, 0.6941, 0.1859], ["O", "2i", 0.11, 0.5177, 0.3297], ["O", "2i", 0.1283, 0.0201, 0.1639], ["O", "2i", 0.1596, 0.1924, 0.3171], ["O", "2i", 0.1523, 0.9527, 0.5438], ["O", "2i", 0.1666, 0.9136, 0.9656], ["O", "2i", 0.2091, 0.8272, 0.3605], ["O", "2i", 0.2728, 0.8714, 0.7019], ["O", "2i", 0.3089, 0.5038, 0.684], ["O", "2i", 0.3226, 0.5527, 0.0428], ["O", "2i", 0.3457, 0.5716, 0.4686], ["O", "2i", 0.3641, 0.667, 0.8595], ["O", "2i", 0.3916, 0.1687, 0.6269], ["O", "2i", 0.4099, 0.1795, 0.03], ["O", "2i", 0.4327, 0.1403, 0.4413], ["O", "2i", 0.4525, 0.3174, 0.8228], ["O", "2i", 0.4551, 0.9871, 0.8215]], "relaxed_in": "r²SCAN+U+rVV10 (U = 3 eV on Cu)", "starting_structure": "a measured one from the Crystallography Open Database"}, "ground_state": {"method": "r²SCAN+U+rVV10", "program": "our DFT code", "energy_above_hull_meV_per_atom": 0, "magnetic_order": "antiferromagnetic"}, "run_times": {"this_property": ["Our DFT code, r²SCAN+U+rVV10 single point with Bader charges (160 atoms, 30 k-points, spin-polarised): 18 min on 32 vCPUs (Intel Xeon)."]}}